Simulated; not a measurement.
{"step": "Ir(acac)3* → Ir(acac)2* + acac*", "abbreviations": {"acac": "acetylacetonate, C5H7O2"}, "face": "Ir(100)", "about": "Part of a network of reactions for the thermal atomic layer deposition of Ir on itself. The slab was cut from the crystal at rev-vdW-DF2's lattice (a = 3.859 Å), and is 7.7 Å thick, with its lowest 60% of atoms held. In rev-vdW-DF2 its surface energy is 22% above that of the lowest face that was tried, (111). In rev-vdW-DF2's tests of this slab with Cl, CO and an adatom, a finer k-mesh than the energies' moved an energy of adsorption by up to 0.009 eV (0.5%), a wider cell (where the site was the same) by 0.02 eV (0.9%), and more held layers by 0.06 eV (3.3%), where the percentages are of those energies' mean size. This face is as it was cut. A real clean Ir(100) takes on a denser, nearly hexagonal top layer, which many adsorbates undo, and which wasn't calculated.", "method": "Plane-wave PAW DFT in our DFT code. rev-vdW-DF2 made the structures and vibrations, from starts that learned potentials proposed, and r²SCAN+rVV10, optB88-vdW and RPBE are single points on those structures. optB88-vdW is close kin to rev-vdW-DF2, so their agreement shows little, and RPBE has no dispersion, so it binds large fragments too weakly. A star marks what is adsorbed. Each fragment is alone in its cell on a clean face, where a film that grows is crowded and rough. Energies are electronic, with no zero-point energy unless they say so. The slab is Ir125, with its lowest 75 atoms held, in a cell of 1.86 nm² by 30 Å, with a dipole correction. Its k-mesh is 2×2 shifted for structures and 3×3 shifted for energies, which are extrapolated from a Gaussian smearing of 0.2 eV. Each energy had a search for lower electronic states. rev-vdW-DF2's also tested for a magnet, and the other methods have spin only where it found one. Wavenumbers are with the slab held still, so by the reduced mass the stretch of a bond to one of its atoms is too low, by up to about half where that atom is much the lighter. Reactants and products are each at their lowest found, and apart, from runs that aren't among those timed here. For a metal complex that any cycle doses, a whole silane, H2, O2, O3 and N2O, that is only among the forms in which it lands from the gas. Free molecules and solids were relaxed in rev-vdW-DF2 too, in cells and meshes of their own, and each method has one cutoff for them and the slab. Atoms count as bonded within 1.22 times the sum of their covalent radii plus 0.1 Å, and hollows of different stacking aren't told apart.", "search": "The learned potential PET-MAD began 32 scans, and refined the lowest. Another learned potential climbed from 32 copies of the lowest tops. DFT tried 2 of the lowest paths, and a lower one may exist. Moves between sites and conformers are taken to be faster than the step. One calculator jumped between all these structures, which is the likely cause of any warning on its trajectory's energy.", "known_errors": ["Against 15 barriers of small molecules on Ru, Rh, Ir and NiAl, derived from measurements (three are those of functionals that match molecular beams, one of them RPBE), the mean absolute error was 0.41 eV (46% of the mean size) in rev-vdW-DF2, 0.50 (55%) in r²SCAN+rVV10, 0.35 (39%) in optB88-vdW and 0.16 (18%) in RPBE. On average rev-vdW-DF2 put the 7 from the gas 0.56 eV (77%) too low, the 5 splittings on the surface 0.29 eV (31%) too low and the 3 recombinations 0.28 eV (22%) too high. In rev-vdW-DF2, 29 differences between them of over 0.2 eV (0.87 on average) were 58% off, and 86% had the right sign. So rev-vdW-DF2 missed our pass mark (0.2 eV and 25%, with differences under 50% off and 85% right in sign). RPBE met it. Trends between faces are barely tested. No measured case had a halogen, a precursor or a large ligand, or was on Mo or a silicide.", "In all 26 whole reactions that were checked against tabulated enthalpies (of metal halides, carbonyls and RuO₄), all four methods put the way from the gaseous precursor to the film too far uphill, by a mean 1.6 to 1.9 eV a molecule (47% to 57% of the mean size). Their spread doesn't show this error, and how it's shared among the steps is unknown.", "A random 162 steps were searched again on PET-MAD alone, about three times as hard and from another seed. In rev-vdW-DF2 its top was over 0.1 eV lower (about 14% of a typical barrier) in 24, and that much higher in 11. Only 10 of the lower ones were converged saddles that lead to the products, and those were at most 0.5 eV lower.", "As a test of the program alone, VASP made r²SCAN+rVV10 single points on the same structures for 1099 steps of smaller fragments without spin. Its barriers differed from our DFT code's by a mean 0.004 eV (0.6% of their mean size), and by at most 0.03."], "outcome": "The top is a saddle that was converged on DFT's forces, with a negative curvature along its mode. DFT relaxations from its two sides gave the structures before and after it. Those could stop at 0.05 eV/Å, so either may be a shelf and no true minimum. It's the highest point of a path of several stages, not all of which DFT followed. The reactants are still whole on both sides of this saddle, so it only changes how they're bound. ", "top_above_the_reactants_eV": {"r²SCAN+rVV10": 1.71, "optB88-vdW": 1.65, "RPBE": 1.84}, "top_above_the_free_molecule_eV": {"r²SCAN+rVV10": -2.21, "optB88-vdW": -1.49, "RPBE": 2.27, "signs": "differ, but only by RPBE's"}, "reaction_energy_eV": {"rev-vdW-DF2": -2.32, "r²SCAN+rVV10": -2.56, "optB88-vdW": -2.05, "RPBE": -1.36, "range": "1.20 eV, 58% of their mean size (0.51 eV without RPBE)", "signs": "agree"}, "rates": {"about": "By transition-state theory, at kT/h over the highest in free energy of the top and the two sides, with no tunnelling, diffusion or count of equivalent paths. Where two fragments meet, a constant is per site, and is to be multiplied by both coverages. The adsorbate's atoms vibrate harmonically on a rigid slab, with imaginary modes and those under 50 cm⁻¹ raised to that, which understates the entropy of what is loosely bound.", "°C": [200, 300, 400], "forward": {"rev-vdW-DF2_zero_point_change_to_the_top_eV": -0.06, "rev-vdW-DF2_prefactor_over_the_top_at_300_°C_per_s": "4.0e+12", "log10_rate_constant_per_s": {"rev-vdW-DF2": [-4.4, -1.4, 0.7], "r²SCAN+rVV10": [-5.0, -1.9, 0.3], "optB88-vdW": [-4.3, -1.3, 0.8], "RPBE": [-6.3, -3.0, -0.6], "range": [2.0, 1.7, 1.4], "range_without_RPBE": [0.7, 0.6, 0.5]}}, "backward": {"rev-vdW-DF2_zero_point_change_to_the_top_eV": 0.11, "rev-vdW-DF2_prefactor_over_the_top_at_300_°C_per_s": "2.9e+13", "log10_rate_constant_per_s": {"rev-vdW-DF2": [-30.1, -22.5, -17.2], "r²SCAN+rVV10": [-33.2, -25.1, -19.4], "optB88-vdW": [-27.0, -20.0, -15.1], "RPBE": [-21.7, -15.6, -11.3], "range": [11.5, 9.5, 8.1], "range_without_RPBE": [6.2, 5.1, 4.3]}}, "from_the_gas": {"about": "Of an ideal gas that is trapped at every collision, and then either leaves or takes this step, on 15 sites a nm².", "collisions_per_site_and_s_at_10_Pa": [3600.0, 3300.0, 3100.0], "log10_chance_per_collision": {"rev-vdW-DF2": [0.0, 0.0, 0.0], "r²SCAN+rVV10": [0.0, 0.0, 0.0], "optB88-vdW": [0.0, 0.0, 0.0], "RPBE": [-33.3, -29.2, -26.2], "range": [33.3, 29.2, 26.2], "range_without_RPBE": [0.0, 0.0, 0.0]}}}, "in_rev-vdW-DF2": {"apart": {"Ir(acac)3*": "C to 1 Ir (×4); O to 1 Ir (×2)", "Ir(acac)2*": "Ir to 4 Ir; C to 1 Ir (×4); O to 1 Ir; O to 2 Ir", "acac*": "C to 1 Ir (×2); O to 1 Ir (×2); C to 2 Ir"}, "along_the_path": {"before": {"eV_against_the_top_on_the_structures_mesh": -1.52, "parting_Ir1–O21_Å": 2.04, "bonded": "C to 1 Ir (×5); O to 1 Ir (×2)"}, "top": {"eV_against_the_top_on_the_structures_mesh": 0.0, "parting_Ir1–O21_Å": 2.07, "bonded": "C to 1 Ir (×5); O to 1 Ir (×3)"}, "after": {"eV_against_the_top_on_the_structures_mesh": -0.26, "parting_Ir1–O21_Å": 2.06, "bonded": "C to 1 Ir (×4); O to 1 Ir (×3)"}}, "at_the_top": {"bonds_to_the_slab_Å": {"C20–Ir(s)": [2.15], "O21–Ir(s)": [2.15], "C22–Ir(s)": [2.16], "C24–Ir(s)": [2.22], "O29–Ir(s)": [2.07], "C34–Ir(s)": [2.1], "O35–Ir(s)": [2.14], "C36–Ir(s)": [2.21]}, "own_bonds_Å": {"C2–C6": 1.5, "Ir1–O7": 1.96, "C6–O7": 1.3, "C6–C8": 1.39, "C8–C10": 1.41, "C10–C11": 1.5, "Ir1–O15": 2.01, "C10–O15": 1.28, "C16–C20": 1.51, "Ir1–O21": 2.07, "C20–O21": 1.39, "C20–C22": 1.45, "C22–C24": 1.48, "C24–C25": 1.51, "C24–O29": 1.33, "C30–C34": 1.52, "Ir1–O35": 2.02, "C34–O35": 1.42, "C34–C36": 1.52, "C38–C39": 1.5, "Ir1–O43": 2.03, "C38–O43": 1.27}, "bader_charge_e": -0.62, "bader_charges_e": {"Ir1": 1.34, "C2": 0.02, "C6": 0.69, "O7": -1.03, "C8": -0.04, "C10": 0.73, "C11": 0.02, "O15": -1.06, "C16": 0.02, "C20": 0.44, "O21": -0.95, "C22": -0.1, "C24": 0.59, "C25": 0.01, "O29": -0.98, "C30": 0.02, "C34": 0.38, "O35": -0.96, "C36": -0.12, "C38": 0.76, "C39": 0.01, "O43": -1.03}, "work_function_eV": {"clean": 5.81, "with_it": 4.09}, "d_band_centre_of_the_bonded_atoms_when_clean_eV": -2.03, "largest_move_of_a_slab_atom_Å": 0.23, "wavenumbers_cm-1": "75i 32 46 54 64 70 73 88 95 101 121 128 133 147 162 172 174 190 198 203 211 216 229 234 237 245 250 257 263 276 298 300 322 350 360 373 413 421 430 453 464 470 509 519 526 546 564 607 622 628 645 647 683 704 785 788 795 840 843 890 909 927 939 942 943 984 987 995 1003 1005 1011 1011 1015 1017 1018 1050 1086 1124 1157 1176 1177 1217 1264 1292 1333 1337 1338 1340 1343 1348 1352 1360 1384 1401 1406 1407 1410 1412 1413 1414 1415 1416 1421 1425 1436 1461 1492 1527 2892 2895 2910 2933 2944 2945 2952 2968 2972 2979 2989 3000 3010 3011 3018 3020 3028 3037 3053 3055 3107", "structure_Å": "Ir1 0.00 0.00 3.57; C2 -3.60 1.53 5.21; H3 -3.94 1.96 4.25; H4 -3.85 2.21 6.03; H5 -4.15 0.58 5.34; C6 -2.13 1.25 5.12; O7 -1.82 0.42 4.17; C8 -1.22 1.86 5.98; H9 -1.62 2.53 6.74; C10 0.17 1.64 6.00; C11 1.03 2.29 7.05; H12 1.70 1.55 7.50; H13 1.67 3.06 6.57; H14 0.43 2.77 7.83; O15 0.82 0.90 5.17; C16 3.05 1.97 2.97; H17 3.75 1.22 2.57; H18 2.82 1.71 4.02; H19 3.53 2.96 2.94; C20 1.76 1.96 2.18; O21 1.22 0.68 2.05; C22 0.93 3.14 2.18; H23 1.41 4.03 2.61; C24 -0.55 3.20 2.21; C25 -1.17 4.32 3.01; H26 -0.71 5.30 2.78; H27 -2.25 4.37 2.84; H28 -0.99 4.11 4.09; O29 -1.25 2.07 2.12; C30 -1.74 -2.96 3.00; H31 -1.74 -4.06 2.92; H32 -1.45 -2.67 4.02; H33 -2.76 -2.59 2.80; C34 -0.77 -2.35 2.00; O35 -0.88 -0.93 2.02; C36 0.65 -2.88 2.11; H37 0.62 -3.97 2.23; C38 1.67 -2.34 3.00; C39 2.88 -3.16 3.32; H40 2.87 -4.13 2.80; H41 3.80 -2.62 3.02; H42 2.92 -3.31 4.41; O43 1.61 -1.23 3.62; Ir(s) 1.65 2.75 0.18; Ir(s) 1.58 -0.07 0.06; Ir(s) -1.24 2.73 0.16; Ir(s) -1.20 -2.83 0.00; Ir(s) -1.22 -0.13 0.06; Ir(s) 1.53 -2.81 0.08"}}, "notes": ["Ir(acac)3* is taken as it lands from the gas, with no full bond from its Ir to the slab. A form with one may be much lower, and may be the one in which it lands on another face.", "Whatever has over nine atoms other than H is in a wider cell than the rest. Each energy is taken against its own cell's clean slab.", "In RPBE the reactant lies above the free molecule at this structure, so that method's rates here mean little."], "run_times": ["a search for a fragment's poses with the learned potential PET-MAD (168 atoms): 1,965 s on 16 vCPUs (AMD EPYC).", "a search for a step's saddles with the learned potential PET-MAD (168 atoms): 5,007 s on 16 vCPUs (AMD EPYC).", "a run of our DFT code that needed more memory, 10 runs (125 to 168 atoms): 231 to 26,616 s each on 16 vCPUs (AMD EPYC, Intel Xeon).", "rev-vdW-DF2 search for a saddle and its ends in our DFT code, with the learned potential PET-MAD choosing the steps (168 atoms): 16,045 s on 32 vCPUs (AMD EPYC).", "rev-vdW-DF2 relaxation of a slab in our DFT code (125 atoms): 186 s on 16 vCPUs (Intel Xeon).", "rev-vdW-DF2 single point on a slab in our DFT code, with a search for lower electronic states, 2 runs (125 to 168 atoms): 582 to 959 s each on 32 vCPUs (AMD EPYC).", "r²SCAN+rVV10 single point on a slab in our DFT code, with a search for lower electronic states, 2 runs (125 to 168 atoms): 1,022 to 1,051 s each on 16 vCPUs (Intel Xeon).", "optB88-vdW single point on a slab in our DFT code, with a search for lower electronic states, 2 runs (125 to 168 atoms): 213 to 243 s each on 16 vCPUs (AMD EPYC).", "RPBE single point on a slab in our DFT code, with a search for lower electronic states, 2 runs (125 to 168 atoms): 152 to 404 s each on 16 vCPUs (AMD EPYC, Intel Xeon).", "rev-vdW-DF2 single point on a slab in our DFT code, with a search for lower electronic states (125 atoms): 294 s on 16 vCPUs (Intel Xeon).", "searches for saddles and their ends with a learned potential, and not DFT (168 atoms): 25 s on one shared H100.", "rev-vdW-DF2 force constants of an adsorbate by finite differences in our DFT code, 8 runs (168 atoms): 1,560 to 6,584 s each on 32 vCPUs (AMD EPYC, Intel Xeon)."]}